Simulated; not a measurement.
{"material": "amorphous Al₁O₁.₂₉N₀.₁₄ on GaSb", "family": "amorphous insulators on silicon, germanium and other cubic channels", "design": {"channel": "GaSb", "host": "Al", "guest": null, "share": 0.3, "nitrogen": 0.1}, "what": "one periodic stack of amorphous Al₁O₁.₂₉N₀.₁₄ and GaSb(001), with two interfaces", "formula": "Al78Ga48N12O111Sb40", "method": "A stack is periodic, with two abrupt interfaces on GaSb(001), and has no native oxide, interlayer, hydrogen or fixed charge. Both of the channel's faces end in Ga. The insulator has just enough extra anions to take the electrons of the faces' cut bonds. The insulator was melted and quenched between the faces by the learned potential PET-MAD, with every mass set to 25 u, under restraints that keep the channel whole, its back bonds free of anions, the anions apart and the film unpolarised. Then r²SCAN relaxed it for up to about eight steps at one k-point, with the channel's inner planes held, and lined up the two sides by the potentials at their atoms. The insulator's edges are medians over 6 cells of the glass alone, which PET-MAD quenched and r²SCAN relaxed. They are from PBE0 with 1/ε∞ of exact exchange, in one snapshot of PET-MAD's zero-point and 300 K vibrations. The channel's edges are HSE06's at r²SCAN's lattice, with the valence edge raised as spin–orbit coupling raises r²SCAN's. The code is our DFT code, but for the channel's lattice and spin–orbit shift and the glass's ε∞, which are VASP's.", "check_against_measurements": {"summary": "This method failed its check, against internal photoemission from one group on 12 channels and photoemission from seven groups on silicon. Between channels, a change in the insulator's conduction edge over the channel's valence edge was 0.68 eV off (root mean square), where 0.5 was allowed and predicting no change gives 0.70. A change of insulator was 0.69 eV off for electrons, against 0.64, and 0.87 for holes, against 0.92. Without silica, both were about twice as far off as predicting no change. Against internal photoemission, the conduction edges of insulators other than silica lay 0.5 eV too low on silicon, on average, and 0.5 eV too high on germanium. Barriers for holes were 0.7 eV too high on average, and Al₂O₃'s and HfO₂'s on silicon 0.9 to 2.3 eV too high. Nine of the alloy channels weren't compared, SiGe among them. The channel's gap, which the barrier for electrons subtracts, is unchecked, as are the density, the permittivity and the bonds.", "properties": {}}, "caveats": ["The potential feels no long-range field, and it sets where the ions near the interface end up, and so the interface's dipole. Melting eight pairs again in r²SCAN moved their mean barriers by up to 0.7 eV, and the standard errors leave that out.", "A stack has a gap if r²SCAN gives it over 0.3 eV at its one k-point. The others are averaged in, and the mean is unsound if they are the majority.", "By our own rule, a cell is partly crystallised if its cations' strongest Bragg peak is over half a perfect crystal's. Glassy ones have 0.15 to 0.4 of it, and some lie between.", "The hybrid's gaps of these glasses can miss those of real films by about 2 eV either way. Silica's is 9.9 eV against a measured 8.9 (Afanas'ev and Stesmans, 2000)."], "against_photoemission": "This very pair wasn't compared. In the check's Al₂O₃ on GaSb, the insulator's conduction edge over the channel's valence edge is within 0.1 eV of one group's measured value, and the barrier for holes is 1.14 eV above what follows from that group's gap of the insulator. Nitrogen moves the valence edge, and this design may miss by another amount.", "this_stack": {"electron_barrier_ev": 2.404, "hole_barrier_ev": 3.559, "r2scan_gap_at_one_k_point_ev": 1.088}, "mean_of_all_stacks": {"electron_barrier_ev": 2.209, "hole_barrier_ev": 3.754, "percent_with_a_gap": 100.0}, "partly_crystallised": false, "strongest_bragg_peak_of_the_cations": 0.182, "mean_atom_of_the_channel_faces": {"bonds_to_insulator_anions": 1.875, "bonds_to_insulator_cations": 0.312, "bonds_along_the_face": 0.0, "share_with_under_four_bonds": 0.125}, "largest_force_left_ev_angstrom": 0.089, "quench_ps": 13.8, "structure_from_learned_potential": {"lattice_angstrom": [[12.272, 0.0, 0.0], [0.0, 12.272, 0.0], [0.0, 0.0, 33.063]], "sites_fractional": [["Ga", 0.0499, 0.0294, 0.4602], ["Ga", 0.2307, 0.2707, 0.4649], ["Ga", 0.9985, 0.5834, 0.4631], ["Ga", 0.2496, 0.8058, 0.478], ["Ga", 0.4446, 0.0387, 0.4696], ["Ga", 0.7537, 0.2138, 0.4779], ["Ga", 0.4856, 0.5118, 0.4468], ["Ga", 0.7012, 0.7431, 0.4664], ["Sb", 0.1106, 0.4057, 0.4211], ["Sb", 0.356, 0.1523, 0.4131], ["Sb", 0.1355, 0.8794, 0.4138], ["Sb", 0.3544, 0.6545, 0.4179], ["Sb", 0.6317, 0.3664, 0.4229], ["Sb", 0.8815, 0.1259, 0.4215], ["Sb", 0.5979, 0.8973, 0.4252], ["Sb", 0.8432, 0.6378, 0.4148], ["Ga", 0.0031, 0.2601, 0.3743], ["Ga", 0.2556, 0.0043, 0.3688], ["Ga", 0.9959, 0.751, 0.3719], ["Ga", 0.2488, 0.5035, 0.3722], ["Ga", 0.5053, 0.256, 0.3711], ["Ga", 0.7461, 0.9982, 0.3757], ["Ga", 0.5011, 0.759, 0.3729], ["Ga", 0.745, 0.4913, 0.3708], ["Sb", 0.125, 0.125, 0.3248], ["Sb", 0.375, 0.375, 0.3248], ["Sb", 0.125, 0.625, 0.3248], ["Sb", 0.375, 0.875, 0.3248], ["Sb", 0.625, 0.125, 0.3248], ["Sb", 0.875, 0.375, 0.3248], ["Sb", 0.625, 0.625, 0.3248], ["Sb", 0.875, 0.875, 0.3248], ["Ga", 0.0, 0.0, 0.2784], ["Ga", 0.25, 0.25, 0.2784], ["Ga", 0.0, 0.5, 0.2784], ["Ga", 0.25, 0.75, 0.2784], ["Ga", 0.5, 0.0, 0.2784], ["Ga", 0.75, 0.25, 0.2784], ["Ga", 0.5, 0.5, 0.2784], ["Ga", 0.75, 0.75, 0.2784], ["Sb", 0.125, 0.375, 0.232], ["Sb", 0.375, 0.125, 0.232], ["Sb", 0.125, 0.875, 0.232], ["Sb", 0.375, 0.625, 0.232], ["Sb", 0.625, 0.375, 0.232], ["Sb", 0.875, 0.125, 0.232], ["Sb", 0.625, 0.875, 0.232], ["Sb", 0.875, 0.625, 0.232], ["Ga", 0.0, 0.25, 0.1856], ["Ga", 0.25, 0.0, 0.1856], ["Ga", 0.0, 0.75, 0.1856], ["Ga", 0.25, 0.5, 0.1856], ["Ga", 0.5, 0.25, 0.1856], ["Ga", 0.75, 0.0, 0.1856], ["Ga", 0.5, 0.75, 0.1856], ["Ga", 0.75, 0.5, 0.1856], ["Sb", 0.125, 0.125, 0.1392], ["Sb", 0.375, 0.375, 0.1392], ["Sb", 0.125, 0.625, 0.1392], ["Sb", 0.375, 0.875, 0.1392], ["Sb", 0.625, 0.125, 0.1392], ["Sb", 0.875, 0.375, 0.1392], ["Sb", 0.625, 0.625, 0.1392], ["Sb", 0.875, 0.875, 0.1392], ["Ga", 0.013, 0.9912, 0.0925], ["Ga", 0.2549, 0.2442, 0.0896], ["Ga", 0.0093, 0.4896, 0.0909], ["Ga", 0.2498, 0.7466, 0.0934], ["Ga", 0.5097, 0.9951, 0.0936], ["Ga", 0.7537, 0.2471, 0.0918], ["Ga", 0.5129, 0.4886, 0.0938], ["Ga", 0.7469, 0.7535, 0.0942], ["Sb", 0.1441, 0.3787, 0.0382], ["Sb", 0.3912, 0.1117, 0.0458], ["Sb", 0.1434, 0.8711, 0.0425], ["Sb", 0.3824, 0.6148, 0.0519], ["Sb", 0.6447, 0.3819, 0.0422], ["Sb", 0.8901, 0.1218, 0.0487], ["Sb", 0.6462, 0.8884, 0.0442], ["Sb", 0.8751, 0.6267, 0.0522], ["Ga", 0.022, 0.2343, 0.0004], ["Ga", 0.3109, 0.9538, 0.9961], ["Ga", 0.9892, 0.7551, 0.0069], ["Ga", 0.3324, 0.4634, 0.9959], ["Ga", 0.5076, 0.2563, 0.0028], ["Ga", 0.8186, 0.9742, 0.9962], ["Ga", 0.5065, 0.7536, 0.0123], ["Ga", 0.7396, 0.5511, 0.9976], ["Al", 0.0824, 0.9473, 0.8638], ["O", 0.5655, 0.3945, 0.6384], ["Al", 0.8001, 0.7485, 0.8694], ["N", 0.3199, 0.3165, 0.5078], ["O", 0.815, 0.5198, 0.9496], ["Al", 0.911, 0.8837, 0.7972], ["Al", 0.1622, 0.5205, 0.834], ["O", 0.6249, 0.1557, 0.7449], ["O", 0.2791, 0.4964, 0.8014], ["O", 0.5222, 0.2162, 0.6804], ["Al", 0.7833, 0.8945, 0.6918], ["Al", 0.5342, 0.5923, 0.9479], ["O", 0.4486, 0.4641, 0.569], ["Al", 0.7566, 0.6952, 0.6611], ["O", 0.0529, 0.4307, 0.8215], ["O", 0.5332, 0.2276, 0.9474], ["O", 0.1787, 0.3217, 0.7657], ["O", 0.4516, 0.5753, 0.6553], ["O", 0.3293, 0.8789, 0.8902], ["O", 0.4932, 0.9998, 0.695], ["Al", 0.9769, 0.3862, 0.8679], ["Al", 0.9309, 0.3766, 0.5344], ["Al", 0.2999, 0.0217, 0.8992], ["O", 0.0461, 0.0703, 0.5642], ["O", 0.8316, 0.4432, 0.8693], ["O", 0.2151, 0.6196, 0.6555], ["O", 0.876, 0.0985, 0.8845], ["Al", 0.8267, 0.779, 0.5441], ["O", 0.9019, 0.441, 0.6616], ["O", 0.0043, 0.1708, 0.7884], ["O", 0.6725, 0.9387, 0.8578], ["O", 0.8197, 0.7609, 0.7069], ["O", 0.2658, 0.4367, 0.6268], ["Al", 0.5542, 0.9143, 0.7386], ["O", 0.2806, 0.9584, 0.5831], ["O", 0.394, 0.5458, 0.9517], ["O", 0.9076, 0.8624, 0.9797], ["Al", 0.3496, 0.2085, 0.5437], ["Al", 0.4136, 0.8916, 0.6733], ["O", 0.4067, 0.3742, 0.9003], ["O", 0.2999, 0.6801, 0.9001], ["Al", 0.5558, 0.6792, 0.87], ["Al", 0.1877, 0.8437, 0.7209], ["O", 0.8464, 0.6487, 0.5675], ["Al", 0.1223, 0.7557, 0.7961], ["Al", 0.741, 0.0642, 0.7604], ["Al", 0.1734, 0.0599, 0.5983], ["Al", 0.9452, 0.8057, 0.926], ["Al", 0.0985, 0.1741, 0.5342], ["O", 0.5841, 0.2661, 0.5635], ["O", 0.2009, 0.9617, 0.7524], ["Al", 0.2535, 0.762, 0.8575], ["Al", 0.3111, 0.6108, 0.7688], ["O", 0.4248, 0.9004, 0.7673], ["O", 0.1613, 0.0607, 0.8847], ["Al", 0.6417, 0.0695, 0.836], ["Al", 0.2122, 0.5655, 0.6017], ["Al", 0.0678, 0.2019, 0.6675], ["O", 0.3125, 0.668, 0.5895], ["N", 0.2642, 0.5083, 0.72], ["Al", 0.9587, 0.7171, 0.6977], ["O", 0.1432, 0.6587, 0.8355], ["O", 0.9334, 0.2125, 0.643], ["O", 0.6919, 0.6602, 0.872], ["Al", 0.8359, 0.1013, 0.6444], ["O", 0.7419, 0.2981, 0.614], ["O", 0.0536, 0.8736, 0.9063], ["O", 0.022, 0.5825, 0.7101], ["Al", 0.2292, 0.3302, 0.8786], ["O", 0.9305, 0.3706, 0.7483], ["O", 0.3802, 0.3255, 0.9828], ["O", 0.2291, 0.4742, 0.8787], ["Al", 0.941, 0.5786, 0.9259], ["O", 0.2267, 0.1491, 0.5571], ["N", 0.9616, 0.8218, 0.5673], ["O", 0.8358, 0.0122, 0.6], ["O", 0.8819, 0.9876, 0.6745], ["Al", 0.0638, 0.8107, 0.5229], ["Al", 0.1636, 0.62, 0.707], ["O", 0.6102, 0.0295, 0.5879], ["N", 0.0605, 0.8206, 0.6939], ["O", 0.6069, 0.6805, 0.5103], ["O", 0.5379, 0.78, 0.8336], ["N", 0.4444, 0.0944, 0.5272], ["Al", 0.2106, 0.3691, 0.7168], ["O", 0.3091, 0.2841, 0.8364], ["O", 0.7696, 0.1118, 0.8121], ["O", 0.4037, 0.8157, 0.6277], ["O", 0.6731, 0.1239, 0.5075], ["Al", 0.9629, 0.6932, 0.598], ["O", 0.2746, 0.924, 0.6847], ["O", 0.3348, 0.0561, 0.8208], ["N", 0.0831, 0.6792, 0.4949], ["O", 0.4756, 0.5538, 0.87], ["O", 0.2906, 0.0316, 0.952], ["Al", 0.4, 0.1675, 0.84], ["Al", 0.4487, 0.7718, 0.7921], ["O", 0.8033, 0.312, 0.52], ["N", 0.6462, 0.3399, 0.8735], ["O", 0.0354, 0.9336, 0.5005], ["Al", 0.572, 0.2558, 0.7794], ["O", 0.6854, 0.9742, 0.7158], ["O", 0.9874, 0.4921, 0.512], ["O", 0.7213, 0.8411, 0.6449], ["O", 0.5009, 0.8028, 0.6997], ["Al", 0.792, 0.3054, 0.741], ["O", 0.7988, 0.8092, 0.8189], ["O", 0.3159, 0.308, 0.6862], ["Al", 0.3682, 0.9709, 0.5393], ["N", 0.1923, 0.1653, 0.6401], ["Al", 0.7621, 0.3444, 0.8372], ["Al", 0.5994, 0.0965, 0.695], ["Al", 0.0249, 0.9536, 0.6751], ["O", 0.4408, 0.845, 0.5499], ["O", 0.9972, 0.6837, 0.9583], ["O", 0.087, 0.3406, 0.6903], ["O", 0.7852, 0.051, 0.9504], ["O", 0.3937, 0.1368, 0.8925], ["Al", 0.346, 0.5394, 0.8988], ["O", 0.6097, 0.482, 0.9295], ["Al", 0.3457, 0.4493, 0.529], ["O", 0.6628, 0.108, 0.8888], ["O", 0.8362, 0.1678, 0.7346], ["O", 0.3303, 0.1158, 0.7316], ["Al", 0.7478, 0.4262, 0.9135], ["N", 0.4376, 0.3084, 0.7636], ["Al", 0.8737, 0.3426, 0.6277], ["O", 0.6429, 0.6225, 0.6946], ["Al", 0.3138, 0.3557, 0.7899], ["O", 0.3952, 0.8253, 0.9773], ["O", 0.0758, 0.6086, 0.5856], ["O", 0.3826, 0.262, 0.5953], ["N", 0.0651, 0.0841, 0.7039], ["O", 0.7049, 0.1372, 0.6607], ["Al", 0.6443, 0.2297, 0.9124], ["Al", 0.4338, 0.6783, 0.6178], ["O", 0.2406, 0.2539, 0.9242], ["O", 0.1661, 0.8595, 0.8327], ["Al", 0.3187, 0.5177, 0.6687], ["Al", 0.9072, 0.1284, 0.832], ["Al", 0.5959, 0.5274, 0.6572], ["Al", 0.867, 0.1654, 0.9319], ["Al", 0.381, 0.7827, 0.9253], ["O", 0.2235, 0.5114, 0.5472], ["O", 0.9044, 0.6853, 0.6464], ["O", 0.7066, 0.3283, 0.7865], ["N", 0.2071, 0.7136, 0.7485], ["O", 0.6981, 0.8333, 0.5626], ["Al", 0.5472, 0.557, 0.5414], ["O", 0.8728, 0.9783, 0.7584], ["O", 0.8968, 0.2811, 0.8364], ["Al", 0.9606, 0.0955, 0.7452], ["Al", 0.1161, 0.1797, 0.9126], ["O", 0.5377, 0.663, 0.5813], ["Al", 0.6498, 0.2816, 0.6605], ["Al", 0.3883, 0.2518, 0.9306], ["O", 0.9954, 0.7846, 0.7787], ["Al", 0.971, 0.9648, 0.5849], ["O", 0.6061, 0.6366, 0.9903], ["O", 0.6103, 0.788, 0.7633], ["O", 0.0695, 0.9698, 0.6253], ["Al", 0.7125, 0.3345, 0.5619], ["Al", 0.4958, 0.3494, 0.5941], ["O", 0.4499, 0.6492, 0.7581], ["O", 0.6685, 0.477, 0.5554], ["Al", 0.7743, 0.5385, 0.5844], ["O", 0.0899, 0.2806, 0.8741], ["Al", 0.0983, 0.5708, 0.5327], ["Al", 0.7078, 0.9355, 0.6008], ["Al", 0.5346, 0.4268, 0.8863], ["O", 0.539, 0.1721, 0.823], ["O", 0.8198, 0.862, 0.904], ["Al", 0.5561, 0.6955, 0.7268], ["Al", 0.3263, 0.007, 0.7731], ["O", 0.972, 0.9842, 0.8304], ["Al", 0.9798, 0.4407, 0.7035], ["O", 0.7727, 0.2804, 0.9341], ["O", 0.2119, 0.8057, 0.5356], ["Al", 0.2179, 0.0542, 0.7062], ["O", 0.4523, 0.5225, 0.5011], ["Al", 0.5678, 0.7761, 0.5488], ["Al", 0.584, 0.1193, 0.5483], ["Al", 0.6581, 0.8522, 0.8136], ["O", 0.3343, 0.7171, 0.8155], ["O", 0.8214, 0.7841, 0.4933], ["O", 0.6271, 0.9792, 0.7867], ["O", 0.0136, 0.4696, 0.9086], ["O", 0.7089, 0.5816, 0.6287], ["O", 0.3347, 0.9366, 0.4879], ["O", 0.0323, 0.2912, 0.5462], ["Al", 0.763, 0.9951, 0.897], ["O", 0.5107, 0.7167, 0.9201], ["O", 0.1239, 0.1557, 0.4817], ["Al", 0.3095, 0.8126, 0.5797], ["O", 0.9119, 0.6856, 0.8918], ["Al", 0.4127, 0.2336, 0.7164], ["Al", 0.2798, 0.285, 0.6332], ["O", 0.868, 0.4253, 0.581], ["O", 0.7173, 0.3494, 0.6993], ["Al", 0.0325, 0.3162, 0.7867], ["N", 0.006, 0.1852, 0.9497]]}, "structure_after_r2scan": {"lattice_angstrom": [[12.272, 0.0, 0.0], [0.0, 12.272, 0.0], [0.0, 0.0, 33.063]], "sites_fractional": [["Ga", 0.0414, 0.0287, 0.4588], ["Ga", 0.2229, 0.2705, 0.4644], ["Ga", 0.9903, 0.5781, 0.4629], ["Ga", 0.2517, 0.808, 0.4755], ["Ga", 0.4442, 0.0394, 0.4683], ["Ga", 0.7435, 0.2175, 0.4758], ["Ga", 0.4827, 0.5098, 0.4469], ["Ga", 0.6948, 0.7426, 0.4657], ["Sb", 0.1062, 0.4075, 0.4204], ["Sb", 0.3508, 0.153, 0.413], ["Sb", 0.1309, 0.8812, 0.4131], ["Sb", 0.3557, 0.6553, 0.4184], ["Sb", 0.6272, 0.3657, 0.4227], ["Sb", 0.8765, 0.1287, 0.4216], ["Sb", 0.5956, 0.8998, 0.425], ["Sb", 0.8377, 0.6382, 0.4146], ["Ga", 0.0013, 0.2591, 0.3741], ["Ga", 0.2553, 0.0031, 0.3684], ["Ga", 0.9942, 0.7491, 0.372], ["Ga", 0.2478, 0.5032, 0.3722], ["Ga", 0.5019, 0.2534, 0.3708], ["Ga", 0.7464, 0.9994, 0.3756], ["Ga", 0.5017, 0.7602, 0.3726], ["Ga", 0.7437, 0.4902, 0.3705], ["Sb", 0.125, 0.125, 0.3248], ["Sb", 0.375, 0.375, 0.3248], ["Sb", 0.125, 0.625, 0.3248], ["Sb", 0.375, 0.875, 0.3248], ["Sb", 0.625, 0.125, 0.3248], ["Sb", 0.875, 0.375, 0.3248], ["Sb", 0.625, 0.625, 0.3248], ["Sb", 0.875, 0.875, 0.3248], ["Ga", 0.0, 0.0, 0.2784], ["Ga", 0.25, 0.25, 0.2784], ["Ga", 0.0, 0.5, 0.2784], ["Ga", 0.25, 0.75, 0.2784], ["Ga", 0.5, 0.0, 0.2784], ["Ga", 0.75, 0.25, 0.2784], ["Ga", 0.5, 0.5, 0.2784], ["Ga", 0.75, 0.75, 0.2784], ["Sb", 0.125, 0.375, 0.232], ["Sb", 0.375, 0.125, 0.232], ["Sb", 0.125, 0.875, 0.232], ["Sb", 0.375, 0.625, 0.232], ["Sb", 0.625, 0.375, 0.232], ["Sb", 0.875, 0.125, 0.232], ["Sb", 0.625, 0.875, 0.232], ["Sb", 0.875, 0.625, 0.232], ["Ga", 0.0, 0.25, 0.1856], ["Ga", 0.25, 0.0, 0.1856], ["Ga", 0.0, 0.75, 0.1856], ["Ga", 0.25, 0.5, 0.1856], ["Ga", 0.5, 0.25, 0.1856], ["Ga", 0.75, 0.0, 0.1856], ["Ga", 0.5, 0.75, 0.1856], ["Ga", 0.75, 0.5, 0.1856], ["Sb", 0.125, 0.125, 0.1392], ["Sb", 0.375, 0.375, 0.1392], ["Sb", 0.125, 0.625, 0.1392], ["Sb", 0.375, 0.875, 0.1392], ["Sb", 0.625, 0.125, 0.1392], ["Sb", 0.875, 0.375, 0.1392], ["Sb", 0.625, 0.625, 0.1392], ["Sb", 0.875, 0.875, 0.1392], ["Ga", 0.0133, 0.9909, 0.0922], ["Ga", 0.2555, 0.2423, 0.0894], ["Ga", 0.0093, 0.4892, 0.0909], ["Ga", 0.25, 0.7451, 0.0931], ["Ga", 0.5096, 0.9953, 0.0934], ["Ga", 0.7541, 0.246, 0.0918], ["Ga", 0.5117, 0.4892, 0.0936], ["Ga", 0.7478, 0.7519, 0.0941], ["Sb", 0.1414, 0.3742, 0.0375], ["Sb", 0.3871, 0.1067, 0.0449], ["Sb", 0.1397, 0.8662, 0.0418], ["Sb", 0.3787, 0.6109, 0.051], ["Sb", 0.6406, 0.3779, 0.0419], ["Sb", 0.8857, 0.1168, 0.0478], ["Sb", 0.6434, 0.8838, 0.0436], ["Sb", 0.8707, 0.6206, 0.0516], ["Ga", 0.0176, 0.2291, 0.0001], ["Ga", 0.3053, 0.9472, 0.9957], ["Ga", 0.9845, 0.7494, 0.0067], ["Ga", 0.3242, 0.4573, 0.9957], ["Ga", 0.5024, 0.2521, 0.0028], ["Ga", 0.8117, 0.9667, 0.996], ["Ga", 0.5034, 0.7485, 0.012], ["Ga", 0.7337, 0.5442, 0.9972], ["Al", 0.077, 0.9401, 0.8634], ["O", 0.56, 0.3899, 0.6379], ["Al", 0.7939, 0.7423, 0.8692], ["N", 0.3148, 0.3145, 0.5066], ["O", 0.8093, 0.5129, 0.9489], ["Al", 0.9051, 0.8773, 0.7968], ["Al", 0.1557, 0.5127, 0.8335], ["O", 0.6188, 0.1485, 0.7447], ["O", 0.2719, 0.489, 0.8003], ["O", 0.5168, 0.2103, 0.6801], ["Al", 0.7785, 0.8899, 0.6912], ["Al", 0.5275, 0.5846, 0.948], ["O", 0.4437, 0.4596, 0.5681], ["Al", 0.7503, 0.6915, 0.66], ["O", 0.0467, 0.4226, 0.8205], ["O", 0.5272, 0.2203, 0.9474], ["O", 0.1739, 0.3144, 0.7644], ["O", 0.446, 0.572, 0.6538], ["O", 0.323, 0.8722, 0.8898], ["O", 0.4877, 0.9938, 0.6943], ["Al", 0.9712, 0.3786, 0.8673], ["Al", 0.9243, 0.37, 0.534], ["Al", 0.2942, 0.0149, 0.8992], ["O", 0.042, 0.0636, 0.5618], ["O", 0.8252, 0.4351, 0.869], ["O", 0.2098, 0.6159, 0.6546], ["O", 0.8699, 0.09, 0.8845], ["Al", 0.8231, 0.7757, 0.5423], ["O", 0.8962, 0.4367, 0.6604], ["O", 0.998, 0.1644, 0.7875], ["O", 0.6654, 0.9301, 0.8578], ["O", 0.8144, 0.7556, 0.7056], ["O", 0.2604, 0.4332, 0.6261], ["Al", 0.5485, 0.9068, 0.738], ["O", 0.2747, 0.9546, 0.5813], ["O", 0.3874, 0.538, 0.9514], ["O", 0.9029, 0.8565, 0.9794], ["Al", 0.3449, 0.2059, 0.5422], ["Al", 0.4078, 0.8863, 0.6726], ["O", 0.3991, 0.3662, 0.8999], ["O", 0.2936, 0.6734, 0.8996], ["Al", 0.5499, 0.6714, 0.8696], ["Al", 0.1809, 0.8356, 0.7202], ["O", 0.8416, 0.6447, 0.5654], ["Al", 0.1162, 0.7484, 0.7955], ["Al", 0.7349, 0.0572, 0.7602], ["Al", 0.1677, 0.0565, 0.5963], ["Al", 0.9391, 0.7983, 0.9259], ["Al", 0.0932, 0.1699, 0.533], ["O", 0.5795, 0.2635, 0.5623], ["O", 0.195, 0.9527, 0.7527], ["Al", 0.2473, 0.7549, 0.8571], ["Al", 0.3043, 0.6034, 0.7679], ["O", 0.4194, 0.893, 0.767], ["O", 0.1553, 0.0533, 0.8846], ["Al", 0.6356, 0.0613, 0.8358], ["Al", 0.2063, 0.5626, 0.6009], ["Al", 0.0626, 0.1973, 0.666], ["O", 0.306, 0.6658, 0.5884], ["N", 0.259, 0.5022, 0.7188], ["Al", 0.953, 0.7119, 0.6957], ["O", 0.1366, 0.6508, 0.8346], ["O", 0.9266, 0.2071, 0.6422], ["O", 0.686, 0.6541, 0.8716], ["Al", 0.8299, 0.096, 0.6435], ["O", 0.7353, 0.2929, 0.6137], ["O", 0.0472, 0.8659, 0.9055], ["O", 0.0156, 0.5774, 0.7086], ["Al", 0.2266, 0.3236, 0.8787], ["O", 0.9254, 0.3641, 0.7473], ["O", 0.3748, 0.3198, 0.9825], ["O", 0.2237, 0.4673, 0.8779], ["Al", 0.9348, 0.5722, 0.9251], ["O", 0.2228, 0.1429, 0.554], ["N", 0.9583, 0.8176, 0.5656], ["O", 0.8311, 0.0074, 0.599], ["O", 0.8769, 0.9833, 0.6739], ["Al", 0.0606, 0.8061, 0.5204], ["Al", 0.1579, 0.613, 0.706], ["O", 0.6074, 0.0255, 0.5852], ["N", 0.0545, 0.8163, 0.6924], ["O", 0.6014, 0.6779, 0.5087], ["O", 0.5321, 0.7714, 0.8329], ["N", 0.4403, 0.0932, 0.5256], ["Al", 0.2051, 0.3631, 0.7154], ["O", 0.3036, 0.2766, 0.8356], ["O", 0.7636, 0.1039, 0.8118], ["O", 0.3983, 0.8133, 0.6266], ["O", 0.6644, 0.1224, 0.504], ["Al", 0.9574, 0.6894, 0.5964], ["O", 0.2688, 0.9181, 0.6848], ["O", 0.329, 0.048, 0.821], ["N", 0.0731, 0.6728, 0.4946], ["O", 0.47, 0.5458, 0.8696], ["O", 0.2867, 0.0263, 0.9518], ["Al", 0.3939, 0.1598, 0.8399], ["Al", 0.4425, 0.7639, 0.7917], ["O", 0.7964, 0.3078, 0.5192], ["N", 0.6397, 0.3324, 0.8733], ["O", 0.031, 0.9286, 0.4979], ["Al", 0.5661, 0.2485, 0.7791], ["O", 0.6794, 0.9681, 0.7153], ["O", 0.9828, 0.4827, 0.5108], ["O", 0.7158, 0.8381, 0.6441], ["O", 0.4944, 0.7964, 0.6991], ["Al", 0.7866, 0.2989, 0.7407], ["O", 0.7931, 0.8028, 0.8186], ["O", 0.3092, 0.2991, 0.6852], ["Al", 0.3636, 0.9697, 0.5379], ["N", 0.1822, 0.1654, 0.6361], ["Al", 0.7562, 0.3359, 0.8373], ["Al", 0.594, 0.0903, 0.6947], ["Al", 0.02, 0.9494, 0.6735], ["O", 0.436, 0.8431, 0.5483], ["O", 0.9898, 0.6772, 0.9579], ["O", 0.0811, 0.3359, 0.6891], ["O", 0.7783, 0.0436, 0.9502], ["O", 0.3877, 0.1301, 0.8922], ["Al", 0.3399, 0.5326, 0.8984], ["O", 0.6029, 0.4742, 0.9293], ["Al", 0.34, 0.4468, 0.5285], ["O", 0.6561, 0.1004, 0.8884], ["O", 0.83, 0.1611, 0.7343], ["O", 0.3244, 0.1081, 0.7321], ["Al", 0.7412, 0.4185, 0.9133], ["N", 0.4325, 0.3023, 0.7627], ["Al", 0.8667, 0.3376, 0.6272], ["O", 0.6371, 0.6173, 0.6936], ["Al", 0.3084, 0.3482, 0.7892], ["O", 0.3905, 0.8192, 0.9766], ["O", 0.0696, 0.6035, 0.5849], ["O", 0.377, 0.258, 0.5942], ["N", 0.0611, 0.0792, 0.703], ["O", 0.6988, 0.131, 0.6601], ["Al", 0.6382, 0.2219, 0.9123], ["Al", 0.4276, 0.676, 0.6168], ["O", 0.2348, 0.2466, 0.9242], ["O", 0.1599, 0.852, 0.8323], ["Al", 0.3134, 0.5143, 0.6676], ["Al", 0.901, 0.1209, 0.8321], ["Al", 0.5901, 0.5235, 0.6559], ["Al", 0.861, 0.1574, 0.9319], ["Al", 0.3751, 0.7763, 0.9249], ["O", 0.2177, 0.5076, 0.5468], ["O", 0.8976, 0.6814, 0.6446], ["O", 0.7013, 0.3211, 0.7863], ["N", 0.2001, 0.7059, 0.7478], ["O", 0.6937, 0.828, 0.5616], ["Al", 0.5409, 0.5533, 0.5408], ["O", 0.8668, 0.9713, 0.7577], ["O", 0.8902, 0.272, 0.8371], ["Al", 0.9545, 0.0891, 0.7444], ["Al", 0.1104, 0.1735, 0.9121], ["O", 0.5303, 0.6605, 0.5797], ["Al", 0.6441, 0.2761, 0.6602], ["Al", 0.3823, 0.2443, 0.9309], ["O", 0.9895, 0.7786, 0.7785], ["Al", 0.9663, 0.9603, 0.5834], ["O", 0.6012, 0.6314, 0.9896], ["O", 0.6042, 0.7809, 0.7626], ["O", 0.0639, 0.9666, 0.6238], ["Al", 0.7077, 0.3321, 0.5616], ["Al", 0.4905, 0.3449, 0.5933], ["O", 0.4433, 0.6424, 0.7573], ["O", 0.6629, 0.4745, 0.5541], ["Al", 0.7686, 0.5361, 0.583], ["O", 0.0861, 0.275, 0.8737], ["Al", 0.0914, 0.5646, 0.5319], ["Al", 0.7029, 0.9309, 0.5995], ["Al", 0.5277, 0.4185, 0.8863], ["O", 0.5326, 0.1632, 0.8223], ["O", 0.8129, 0.8545, 0.9043], ["Al", 0.55, 0.6889, 0.7261], ["Al", 0.3205, 0.9983, 0.7736], ["O", 0.9666, 0.9776, 0.8299], ["Al", 0.9734, 0.435, 0.7025], ["O", 0.7663, 0.2724, 0.9338], ["O", 0.2105, 0.8025, 0.5322], ["Al", 0.2112, 0.0451, 0.7082], ["O", 0.4451, 0.5217, 0.5006], ["Al", 0.5628, 0.7731, 0.5474], ["Al", 0.5798, 0.1173, 0.5464], ["Al", 0.6519, 0.8445, 0.8133], ["O", 0.3276, 0.7104, 0.8149], ["O", 0.8159, 0.7841, 0.4917], ["O", 0.6222, 0.9714, 0.7863], ["O", 0.0084, 0.4643, 0.9073], ["O", 0.7024, 0.5788, 0.6272], ["O", 0.3342, 0.9365, 0.4858], ["O", 0.024, 0.2837, 0.547], ["Al", 0.7561, 0.9876, 0.8972], ["O", 0.5039, 0.7085, 0.9195], ["O", 0.1155, 0.156, 0.4801], ["Al", 0.3047, 0.8097, 0.5774], ["O", 0.9061, 0.6792, 0.891], ["Al", 0.4063, 0.2264, 0.7158], ["Al", 0.2731, 0.2818, 0.6318], ["O", 0.8594, 0.4201, 0.58], ["O", 0.7126, 0.3429, 0.699], ["Al", 0.0284, 0.3091, 0.7854], ["N", 0.0006, 0.1782, 0.9495]]}, "definitions": "The barrier for holes is the channel's valence edge less the insulator's, and that for electrons is the insulator's conduction edge less the channel's. By our own rule, the glass's valence edge passes over one filled level for every 20 anions, which in oxides usually puts it 0.2 to 0.7 eV under the highest, and with nitrogen can put it further. Its conduction edge passes over up to as many empty levels that are spread over fewer than ten atoms.", "run_times": ["r²SCAN and HSE06 on the channel's crystal in our DFT code (8 atoms): 64 s on 16 vCPUs (AMD EPYC).", "melt, quench and vibrations of the glass with PET-MAD, 6 runs (124 atoms): 1,336 to 3,092 s each on 4 vCPUs (AMD EPYC, Intel Xeon).", "r²SCAN relaxation of the glass in our DFT code, 6 runs (124 atoms): 96 to 401 s each on 16 vCPUs (AMD EPYC, Intel Xeon).", "levels of the glass in our DFT code, once with HSE06 and twice with dielectric-dependent PBE0, 6 runs (124 atoms): 102 to 258 s each on 16 vCPUs (AMD EPYC, Intel Xeon).", "melt and quench of the insulator on the channel with PET-MAD, 10 runs (289 atoms): 699 to 4,412 s each on 16 vCPUs (AMD EPYC, Intel Xeon).", "r²SCAN relaxation of the stack in our DFT code, 10 runs (289 atoms): 236 to 620 s each on 16 vCPUs (AMD EPYC, Intel Xeon)."]}